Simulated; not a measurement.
{"property": "hyperfine couplings of a paramagnetic defect, as ESR and ENDOR would see them", "host": "α-quartz SiO₂", "formula": "SiO2", "defect": "C on a site of O next to S on a site of O", "symbol": "C_O–S_O", "charge": 1, "spin_S": "1/2", "method": "Every coupling is calculated by DFT, and not measured, in the plane-wave PAW program VASP 6.6.1 (a patched build), with the tensors as in Szász, Hornos, Marsman and Gali (Phys. Rev. B 88, 075202). Each is under its method's name: the screened hybrid HSE06; DD-PBE0, an unscreened hybrid with a share of 1/ε∞ = 0.417 of exact exchange (with ε∞ from r²SCAN in our DFT code); the meta-GGA r²SCAN; or the GGA PBEsol. With less exact exchange a trapped carrier tends to spread further. The cell has 144 sites, on r²SCAN's lattice from our DFT code, with the Γ point alone, a cutoff of 400 eV and the PAW files C, O, S_GW and Si_GW. The starting structure and the spin came from an earlier search over sites, shapes and spins, in r²SCAN and HSE06 in our DFT code. HSE06 relaxed it at that spin, aiming at forces under 0.05 eV/Å. Each method was then made self-consistent at that one structure and spin, from HSE06's orbitals. The contact term includes VASP's perturbative term for the core's polarisation at C and O, which VASP finds with a GGA's potential in every method. It leaves out the frozen core's polarisation at S and Si. The calculation is scalar-relativistic, with no spin–orbit coupling, and so has no g shift and no orbital term. It has no vibrations either. Nuclear spins, moments and abundances are from EasySpin's table, after Stone (IAEA INDC(NDS)-0658 and 0650).", "lab_check": "For nuclei other than transition-metal guests' own, the method passed its check against 73 measured couplings of 45 centres: HSE06's median error in a coupling's size was 7%, with 65 within 30%. DD-PBE0's was 7%, r²SCAN's 10% and PBEsol's 19%. HSE06's median error in 16 measured quadrupole couplings' sizes was 8%, and 58 of 71 centres had the point group of their source's model. Signs weren't checked, and many of the measured values were read from abstracts or from others' tables. Another 8 measured centres have no finished calculation.", "known_error": "In tests in HSE06 on a few centres, the largest coupling of the atom with the most spin changed by up to 7% in a cell twice as large (5 centres, in SiC, AlN, Si₃N₄ and HfO₂), by up to 3% with a higher cutoff and finer grids (9 centres), and by under 1% when relaxed further (10). In the first two of those tests, weaker couplings changed by up to 11% and 6%. All of those were at the Γ point. For five more centres in smaller cells of InGaZnO₄, In₂O₃ and ZnO, three of them at a mean-value point, the higher cutoff and finer grids changed none by over 4%. In narrower gaps the spin reaches further, and the errors are larger: for Se⁺ in Si, in PBEsol, 512 sites on a mesh changed the nearest Si's coupling by about 20%, and a weaker one by over a factor of two. Each PAW file was tested on a few small radicals or free ions, against all-electron X2C in PySCF in the same functional, with the coupling's operator by our own code. Each isotope below has VASP's error in a for the worst test with s-like spin, and for the worst with pure p or d spin, whose a comes from polarisation alone, where there was such a test. Those errors are percentages of the all-electron HSE06 value, and a positive one lies on the side away from zero. With p or d spin, much of r²SCAN's and PBEsol's difference from HSE06 in a is this error in the core's treatment, so b and the atoms' spins compare the functionals more fairly. The field gradients weren't tested in that way. Quadrupole couplings of B, Zn, Ga, Ge and In may be somewhat off. Searching 61 defects again, with three times the random moves, found a lower state at 7 of their 183 stable charges (4%).", "definitions": "Couplings are for H = S·A·I, with the state's whole spin S, and include the sign of the isotope's magnetic moment. The isotropic part a is the contact term. The axial part b is half of the dipolar principal value of largest size, so an axial tensor has a + 2b along its axis and a − b across it. At g = 2, 28.0 MHz splits a line by 1 mT. Vzz is the electric field gradient's principal value of largest size, and η is |Vxx − Vyy|/|Vzz|. In the methods other than HSE06, b and Vzz are from the principal values whose axes lie nearest to HSE06's. An atom's spin is the net spin, in electrons, of all the space that is nearer to it than to any other atom, so a vacancy's is shared among its neighbours. The parts by angular momentum are those within its PAW sphere, which misses much of a diffuse orbital and can take in some of a neighbour's. Places are in Å from the defect's middle. They and the axes are in the Cartesian frame of the primitive cell below. A small v is a vacancy.", "structure_in_HSE06": {"in_words": "One C lies between the sites, with 1 S at 1.76 Å and 2 Si at 1.86 Å. One S lies 0.77 Å from a 2-fold site of O, with 1 C at 1.76 Å and 2 Si at 2.18 to 2.27 Å. A 2-fold site of O is empty, 1.07 Å from the C and 2.76 Å from the S. Those two atoms are 1.76 Å apart.", "atoms_as_element_x_y_z_spin": ["C 0.18 -0.10 -0.23 0.73", "S -1.29 -0.24 0.72 0.10", "Si -0.10 1.00 -1.70 0.01", "Si 1.50 -1.30 0.32 0.01", "Si -0.55 -1.54 2.31 0.00"]}, "spin_on_all_atoms_by_element": {"HSE06": {"C": 0.73, "O": 0.1, "S": 0.1, "Si": 0.07}, "DD-PBE0": {"C": 0.77, "O": 0.09, "S": 0.08, "Si": 0.06}, "r²SCAN": {"C": 0.73, "O": 0.11, "S": 0.1, "Si": 0.07}, "PBEsol": {"C": 0.66, "O": 0.13, "S": 0.13, "Si": 0.08}}, "isotopes": {"¹³C": {"I": "1/2", "γ/2π_MHz/T": 10.708, "natural_abundance_percent": 1.07, "tests_on_radicals": {"with s-like spin": {"all_electron_a_in_HSE06_MHz": 288, "VASP's_error_percent": {"HSE06": 1, "r²SCAN": 9, "PBEsol": 5}}, "with pure p spin": {"all_electron_a_in_HSE06_MHz": 83.2, "VASP's_error_percent": {"HSE06": 5, "r²SCAN": 40, "PBEsol": 19}}, "VASP's_error_in_b_in_HSE06_percent": 3}}, "³³S": {"I": "3/2", "γ/2π_MHz/T": 3.272, "Q_barn": -0.0678, "natural_abundance_percent": 0.76, "tests_on_radicals": {"with s-like spin": {"all_electron_a_in_HSE06_MHz": 230, "VASP's_error_percent": {"HSE06": 1, "r²SCAN": -3, "PBEsol": 3}}, "with pure p spin": {"all_electron_a_in_HSE06_MHz": 34.3, "VASP's_error_percent": {"HSE06": -1, "r²SCAN": -18, "PBEsol": 18}}, "VASP's_error_in_b_in_HSE06_percent": 0}}, "²⁹Si": {"I": "1/2", "γ/2π_MHz/T": -8.465, "natural_abundance_percent": 4.6832, "tests_on_radicals": {"with s-like spin": {"all_electron_a_in_HSE06_MHz": -416, "VASP's_error_percent": {"HSE06": 1, "r²SCAN": -5, "PBEsol": 2}}, "with pure p spin": {"all_electron_a_in_HSE06_MHz": -145, "VASP's_error_percent": {"HSE06": 3, "r²SCAN": -15, "PBEsol": 8}}, "VASP's_error_in_b_in_HSE06_percent": -1}}, "¹⁷O": {"I": "5/2", "γ/2π_MHz/T": -5.774, "Q_barn": -0.0256, "natural_abundance_percent": 0.038, "tests_on_radicals": {"with s-like spin": {"all_electron_a_in_HSE06_MHz": -275, "VASP's_error_percent": {"HSE06": 3, "r²SCAN": 15, "PBEsol": 6}}, "with pure p spin": {"all_electron_a_in_HSE06_MHz": -58.8, "VASP's_error_percent": {"HSE06": 5, "r²SCAN": 69, "PBEsol": 19}}, "VASP's_error_in_b_in_HSE06_percent": 2}}}, "about_the_shells": "No symmetry was imposed on the runs. The approximate point group has those of the crystal's operations that keep the nearby atoms within 0.07 Å (0.2 Å in a flexible network, if its bonds match), and the main spins and their couplings within 15%, in HSE06 or on a mesh if one was run. Spins and tensors are averaged over it, since the supercell and its k-point often have less symmetry than the defect. Where they split like nuclei by more than that, the group found is too low. A shell is the nuclei of one element that lie about as far from the defect's middle and whose principal values match within about 5% of the largest, by symmetry or by chance. Its values are their mean, and its place, neighbours and axis are those of one of them. Only the defect's own atoms, those with the most spin and the most strongly coupled are given, and none that lies nearly as close to the defect's image in the next cell. The values are for one frozen structure, whose spin can be gathered on fewer atoms than ESR finds. A real centre that hops or tunnels between like distortions shows their average, and one on another of the host's sites may differ.", "approximate_point_group": "C1", "shells": [{"nucleus": "¹³C", "count": 1, "role": "the defect's own and the one with the most spin in HSE06", "place_Å": "0.18 -0.10 -0.23", "neighbours": "1 S at 1.76 Å and 2 Si at 1.86 Å", "spin_on_each_atom": {"HSE06": 0.734, "DD-PBE0": 0.766, "r²SCAN": 0.727, "PBEsol": 0.662}, "spin_in_its_sphere_in_HSE06": {"s": 0.024, "p": 0.374}, "isotropic_a_MHz": {"HSE06": 82.0, "DD-PBE0": 97.0, "r²SCAN": 137, "PBEsol": 57.1}, "core's_part_of_a_in_HSE06_MHz": -79.2, "axial_b_MHz": {"HSE06": 67.9, "DD-PBE0": 69.7, "r²SCAN": 69.5, "PBEsol": 61.1}, "principal_values_in_HSE06_MHz": [218, 14.3, 13.9], "axis_of_b_in_HSE06": "0.21 0.76 0.61"}, {"nucleus": "³³S", "count": 1, "role": "the defect's own", "place_Å": "-1.29 -0.24 0.72", "from_the_nearest_atom_with_the_most_spin_Å": 1.76, "neighbours": "1 C at 1.76 Å and 2 Si at 2.18 to 2.27 Å", "spin_on_each_atom": {"HSE06": 0.096, "DD-PBE0": 0.082, "r²SCAN": 0.098, "PBEsol": 0.126}, "spin_in_its_sphere_in_HSE06": {"s": 0.006, "p": 0.028, "d": 0.02}, "isotropic_a_MHz": {"HSE06": 29.0, "DD-PBE0": 25.6, "r²SCAN": 35.6, "PBEsol": 35.8}, "axial_b_MHz": {"HSE06": 9.2, "DD-PBE0": 8.52, "r²SCAN": 9.04, "PBEsol": 10.7}, "principal_values_in_HSE06_MHz": [47.4, 22.2, 17.5], "axis_of_b_in_HSE06": "-0.17 0.88 0.44", "quadrupole_coupling_eQVzz/h_MHz": {"HSE06": 23.9, "DD-PBE0": 24.7, "r²SCAN": 23.2, "PBEsol": 21.7}, "η_in_HSE06": 0.95}, {"nucleus": "²⁹Si", "count": 1, "place_Å": "-3.32 -0.96 -0.01", "from_the_nearest_atom_with_the_most_spin_Å": 3.61, "neighbours": "3 O at 1.58 to 1.60 Å and 1 S at 2.27 Å", "spin_on_each_atom": {"HSE06": 0.047, "DD-PBE0": 0.045, "r²SCAN": 0.05, "PBEsol": 0.051}, "spin_in_its_sphere_in_HSE06": {"s": 0.008, "p": 0.015, "d": 0.005}, "isotropic_a_MHz": {"HSE06": -73.2, "DD-PBE0": -68.1, "r²SCAN": -80.6, "PBEsol": -84.5}, "axial_b_MHz": {"HSE06": -5.81, "DD-PBE0": -5.63, "r²SCAN": -6.09, "PBEsol": -6.1}, "principal_values_in_HSE06_MHz": [-84.8, -67.5, -67.2], "axis_of_b_in_HSE06": "0.94 0.13 0.33"}, {"nucleus": "²⁹Si", "count": 1, "place_Å": "-0.10 1.00 -1.70", "from_the_nearest_atom_with_the_most_spin_Å": 1.86, "neighbours": "3 O at 1.61 Å and 1 C at 1.86 Å", "spin_on_each_atom": {"HSE06": 0.005, "DD-PBE0": 0.004, "r²SCAN": 0.002, "PBEsol": 0.008}, "spin_in_its_sphere_in_HSE06": {"s": -0.004, "p": -0.006, "d": 0.004}, "isotropic_a_MHz": {"HSE06": 39.9, "DD-PBE0": 44.8, "r²SCAN": 42.0, "PBEsol": 32.7}, "axial_b_MHz": {"HSE06": 1.02, "DD-PBE0": 1.25, "r²SCAN": 1.14, "PBEsol": 0.72}, "principal_values_in_HSE06_MHz": [41.9, 39.4, 38.3], "axis_of_b_in_HSE06": "0.44 -0.57 0.69"}, {"nucleus": "²⁹Si", "count": 1, "place_Å": "1.50 -1.30 0.32", "from_the_nearest_atom_with_the_most_spin_Å": 1.86, "neighbours": "3 O at 1.60 to 1.64 Å and 1 C at 1.86 Å", "spin_on_each_atom": {"HSE06": 0.014, "DD-PBE0": 0.012, "r²SCAN": 0.01, "PBEsol": 0.017}, "spin_in_its_sphere_in_HSE06": {"s": -0.004, "p": -0.003, "d": 0.006}, "isotropic_a_MHz": {"HSE06": 33.0, "DD-PBE0": 38.7, "r²SCAN": 34.8, "PBEsol": 24.4}, "axial_b_MHz": {"HSE06": -2.28, "DD-PBE0": -2.31, "r²SCAN": -2.32, "PBEsol": -2.24}, "principal_values_in_HSE06_MHz": [36.8, 33.8, 28.5], "axis_of_b_in_HSE06": "0.74 0.30 0.60"}, {"nucleus": "¹⁷O", "count": 1, "place_Å": "1.70 -2.26 -0.95", "from_the_nearest_atom_with_the_most_spin_Å": 2.73, "neighbours": "2 Si at 1.60 to 1.62 Å", "spin_on_each_atom": {"HSE06": 0.021, "DD-PBE0": 0.019, "r²SCAN": 0.022, "PBEsol": 0.025}, "spin_in_its_sphere_in_HSE06": {"s": 0.003, "p": 0.013}, "isotropic_a_MHz": {"HSE06": -21.6, "DD-PBE0": -21.1, "r²SCAN": -23.8, "PBEsol": -22.5}, "core's_part_of_a_in_HSE06_MHz": 1.92, "axial_b_MHz": {"HSE06": -3.12, "DD-PBE0": -2.89, "r²SCAN": -3.55, "PBEsol": -3.67}, "principal_values_in_HSE06_MHz": [-27.8, -18.5, -18.3], "axis_of_b_in_HSE06": "0.80 -0.60 0.10", "quadrupole_coupling_eQVzz/h_MHz": {"HSE06": -5.22, "DD-PBE0": -5.33, "r²SCAN": -4.96, "PBEsol": -4.91}, "η_in_HSE06": 0.11}, {"nucleus": "¹⁷O", "count": 1, "place_Å": "-1.00 0.06 -2.65", "from_the_nearest_atom_with_the_most_spin_Å": 2.69, "neighbours": "2 Si at 1.61 to 1.62 Å", "spin_on_each_atom": {"HSE06": 0.025, "DD-PBE0": 0.023, "r²SCAN": 0.028, "PBEsol": 0.031}, "spin_in_its_sphere_in_HSE06": {"s": 0.001, "p": 0.021}, "isotropic_a_MHz": {"HSE06": -5.67, "DD-PBE0": -6.67, "r²SCAN": -6.42, "PBEsol": -3.82}, "core's_part_of_a_in_HSE06_MHz": 3.56, "axial_b_MHz": {"HSE06": -4.61, "DD-PBE0": -4.28, "r²SCAN": -5.23, "PBEsol": -5.32}, "principal_values_in_HSE06_MHz": [-14.9, -1.13, -0.98], "axis_of_b_in_HSE06": "0.43 -0.40 0.81", "quadrupole_coupling_eQVzz/h_MHz": {"HSE06": -5.03, "DD-PBE0": -5.14, "r²SCAN": -4.77, "PBEsol": -4.71}, "η_in_HSE06": 0.3}, {"nucleus": "¹⁷O", "count": 1, "place_Å": "-3.13 -2.16 -1.02", "from_the_nearest_atom_with_the_most_spin_Å": 3.98, "neighbours": "2 Si at 1.58 to 1.63 Å", "spin_on_each_atom": {"HSE06": 0.011, "DD-PBE0": 0.01, "r²SCAN": 0.012, "PBEsol": 0.015}, "spin_in_its_sphere_in_HSE06": {"s": 0.001, "p": 0.009}, "isotropic_a_MHz": {"HSE06": -4.95, "DD-PBE0": -4.95, "r²SCAN": -6.08, "PBEsol": -5.06}, "core's_part_of_a_in_HSE06_MHz": 1.54, "axial_b_MHz": {"HSE06": -2.13, "DD-PBE0": -1.91, "r²SCAN": -2.33, "PBEsol": -2.61}, "principal_values_in_HSE06_MHz": [-9.21, -2.87, -2.79], "axis_of_b_in_HSE06": "0.61 0.47 0.64", "quadrupole_coupling_eQVzz/h_MHz": {"HSE06": -5.38, "DD-PBE0": -5.49, "r²SCAN": -5.11, "PBEsol": -5.07}, "η_in_HSE06": 0.37}], "agreement_between_methods": {"about": "Each is against HSE06. The overlap is 1 − Σ|s − s′|/Σ(|s| + |s′|) over all atoms, and is 1 where their spins are the same. The counts and the mean are over the shells above that have a principal value of 5 MHz or more in HSE06, and the mean is of the changes' sizes, in the principal value whose axis lies nearest to that of HSE06's largest.", "DD-PBE0": {"overlap_of_the_atoms'_spins": 0.97, "shells_with_the_same_sign_of_a": "8 of 8", "same_strongest_shell": true, "mean_change_in_the_largest_principal_value_percent": 8}, "r²SCAN": {"overlap_of_the_atoms'_spins": 0.98, "shells_with_the_same_sign_of_a": "8 of 8", "same_strongest_shell": true, "mean_change_in_the_largest_principal_value_percent": 13}, "PBEsol": {"overlap_of_the_atoms'_spins": 0.93, "shells_with_the_same_sign_of_a": "8 of 8", "same_strongest_shell": true, "mean_change_in_the_largest_principal_value_percent": 15}}, "host_crystal": {"space_group": "P3_221", "primitive_cell_Å": ["4.9192 0.0000 0.0000", "-2.4596 4.2602 0.0000", "0.0000 0.0000 5.4160"], "supercell_matrix": [[-2, 1, 0], [-2, -3, 0], [2, 1, 2]], "nearest_image_Å": 13}, "run_times": ["a rough start in PBEsol or PBEsol+U, an HSE06 relaxation, and the couplings in HSE06 and then in the three other methods, in VASP (144 atoms): 3,265 s on 16 vCPUs (AMD EPYC)."]}